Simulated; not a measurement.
{"formula": "PbWO4", "space_group": "P2_1/c", "property": "phonon spectrum", "method": {"name": "harmonic phonons by finite displacements in r²SCAN", "program": "The DFT code for the forces and phonopy 4.13 for the interpolation, with our own scripts for the force constants and sums", "known_error": "In our tests of r²SCAN on insulators without moments, the highest optical frequency at Γ, without any longitudinal shift, was typically 1.3% from the measured one (91 crystals) and the entropy at 298 K 1.2% (62), with nine in ten within about 6 and 4%, but one soft polar mode was 30% too low."}, "notes": ["The force constants are from frozen waves at 8 distinct wavevectors, on a superlattice that is at least 9 Å across.", "The LO–TO splitting is from Born charges and ε∞ found by perturbation theory with r²SCAN.", "The optical frequencies at Γ are without the shift of the longitudinal modes.", "The sums over the modes are given whether or not the crystal survives to each temperature, and leave out anharmonicity and thermal expansion.", "An instability between the calculated wavevectors could be missed, as could a weak one to a uniform strain.", "The Debye temperature is that of a Debye spectrum with the same mean frequency, and can lie far from the usual one, which rests on the sound waves.", "The dispersion's lines are in the reciprocal axes of the conventional cell, and run from Γ up to the wave that doubles the primitive cell. A point with * is interpolated, which is least sure for the lowest branches, and can make a real mode imaginary. At ζ = 0 the longitudinal modes have their shift for that direction. On a superlattice under 10 Å across, a low mode with * can be off by half or more, as one was in our test of HfVGe. Here the interpolation may well make the lowest modes too soft.", "Wavevectors q are in the reciprocal axes of the conventional cell.", "The vibrations are calculated without spin–orbit coupling, which can shift them with such heavy atoms.", "The remaining notes are on the crystal's structure and ground state.", "In a wide-gap oxide of Ti, V, Nb, Ta, Mo or W, the gap in r²SCAN is typically 0 to 15% below the measured edge of absorption, by our tests.", "With spin–orbit coupling a gap in r²SCAN is usually too narrow, so it needn't be nearer the real one than the gap without."], "caution": "Some of these results are doubtful; see the notes after them.", "values": {"has_imaginary_modes": false, "highest_frequency_cm-1": 902, "optical_frequencies_at_gamma_cm-1": [32, 34, 36, 36, 53, 60, 67, 70, 72, 73, 76, 85, 93, 98, 101, 111, 113, 115, 123, 140, 145, 158, 159, 180, 180, 195, 195, 200, 201, 234, 246, 261, 263, 271, 274, 279, 283, 300, 311, 351, 352, 364, 378, 390, 404, 411, 422, 455, 469, 481, 485, 521, 526, 567, 569, 651, 654, 682, 682, 692, 744, 749, 750, 750, 751, 872, 880, 884, 890], "highest_longitudinal_frequency_at_gamma_cm-1": 902, "frequencies_at_zone_boundary_cm-1": {"q = (0, 0, 1/2)": [18, 18, 22, 22, 37, 37, 48, 48, 57, 57, 73, 73, 77, 77, 93, 93, 101, 101, 116, 116, 124, 124, 145, 145, 160, 160, 180, 180, 197, 197, 199, 199, 243, 243, 262, 262, 272, 272, 281, 281, 306, 306, 354, 354, 378, 378, 398, 398, 435, 435, 470, 470, 483, 483, 524, 524, 568, 568, 653, 653, 687, 687, 747, 747, 750, 750, 752, 752, 882, 882, 891, 891], "q = (1/2, 0, 0)": [32, 41, 50, 53, 54, 56, 57, 60, 61, 65, 66, 70, 77, 80, 87, 88, 111, 111, 112, 117, 125, 129, 145, 155, 182, 185, 190, 193, 201, 204, 217, 218, 239, 254, 256, 262, 278, 285, 286, 295, 306, 307, 350, 351, 369, 381, 387, 395, 404, 413, 418, 435, 478, 482, 521, 522, 580, 602, 658, 660, 674, 684, 686, 693, 778, 799, 805, 827, 873, 879, 886, 890], "q = (1/2, 1/2, 1/2)": [41, 41, 42, 42, 53, 53, 58, 58, 62, 62, 75, 75, 82, 82, 83, 83, 105, 105, 106, 106, 144, 144, 163, 163, 182, 182, 183, 183, 194, 194, 221, 221, 230, 230, 252, 252, 267, 267, 300, 300, 327, 327, 332, 332, 382, 382, 396, 396, 420, 420, 421, 421, 494, 494, 524, 524, 613, 613, 638, 638, 694, 694, 721, 721, 748, 748, 755, 755, 875, 875, 880, 880], "q = (1/2, 1/2, 0)": [42, 42, 44, 44, 50, 50, 56, 56, 63, 63, 75, 75, 82, 82, 84, 84, 104, 104, 107, 107, 144, 144, 164, 164, 181, 181, 183, 183, 193, 193, 221, 221, 230, 230, 253, 253, 267, 267, 300, 300, 323, 323, 334, 334, 381, 381, 406, 406, 410, 410, 423, 423, 493, 493, 524, 524, 613, 613, 638, 638, 693, 693, 721, 721, 747, 747, 756, 756, 875, 875, 880, 880], "q = (1/2, 0, 1/2)": [43, 43, 48, 48, 56, 56, 58, 58, 63, 63, 72, 72, 73, 73, 87, 87, 108, 108, 115, 115, 130, 130, 147, 147, 183, 183, 196, 196, 204, 204, 216, 216, 248, 248, 256, 256, 281, 281, 292, 292, 306, 306, 352, 352, 374, 374, 392, 392, 409, 409, 428, 428, 480, 480, 522, 522, 592, 592, 657, 657, 684, 684, 687, 687, 785, 785, 819, 819, 876, 876, 888, 888], "q = (0, 1/2, 0)": [46, 46, 51, 51, 58, 58, 60, 60, 63, 63, 76, 76, 84, 84, 88, 88, 115, 115, 116, 116, 143, 143, 163, 163, 176, 176, 182, 182, 204, 204, 244, 244, 248, 248, 259, 259, 267, 267, 300, 300, 319, 319, 336, 336, 362, 362, 388, 388, 417, 417, 426, 426, 487, 487, 520, 520, 624, 624, 653, 653, 683, 683, 698, 698, 781, 781, 785, 785, 873, 873, 879, 879], "q = (0, 1/2, 1/2)": [46, 46, 48, 48, 59, 59, 61, 61, 66, 66, 75, 75, 84, 84, 88, 88, 115, 115, 116, 116, 143, 143, 162, 162, 176, 176, 183, 183, 204, 204, 245, 245, 252, 252, 253, 253, 268, 268, 301, 301, 319, 319, 335, 335, 364, 364, 384, 384, 420, 420, 424, 424, 487, 487, 520, 520, 634, 634, 641, 641, 686, 686, 698, 698, 781, 781, 785, 785, 874, 874, 878, 878]}, "dispersion_cm-1": {"(ζ, 0, 0)": {"ζ = 0": [0, 0, 0, 32, 35, 36, 36, 53, 60, 67, 71, 72, 73, 76, 93, 98, 98, 101, 113, 115, 123, 123, 140, 157, 159, 180, 180, 185, 195, 195, 201, 202, 234, 253, 261, 263, 271, 279, 283, 286, 300, 311, 352, 360, 378, 384, 390, 411, 412, 422, 455, 469, 481, 485, 521, 526, 567, 596, 651, 654, 682, 682, 692, 744, 749, 750, 750, 812, 880, 884, 890, 897], "ζ = 1/4*": [15, 29, 31, 37, 43, 47, 55, 56, 58, 59, 69, 71, 78, 79, 84, 95, 102, 103, 114, 122, 126, 128, 143, 157, 173, 183, 184, 190, 194, 197, 209, 211, 233, 254, 264, 266, 277, 279, 281, 290, 302, 306, 354, 355, 371, 382, 392, 399, 413, 427, 429, 443, 482, 485, 521, 525, 577, 599, 655, 658, 677, 684, 686, 706, 764, 769, 807, 811, 873, 881, 893, 893], "ζ = 1/2": [32, 41, 50, 53, 54, 56, 57, 60, 61, 65, 66, 70, 77, 80, 87, 88, 111, 111, 112, 117, 125, 129, 145, 155, 182, 185, 190, 193, 201, 204, 217, 218, 239, 254, 256, 262, 278, 285, 286, 295, 306, 307, 350, 351, 369, 381, 387, 395, 404, 413, 418, 435, 478, 482, 521, 522, 580, 602, 658, 660, 674, 684, 686, 693, 778, 799, 805, 827, 873, 879, 886, 890]}, "(0, ζ, 0)": {"ζ = 0": [0, 0, 0, 32, 34, 36, 36, 53, 61, 67, 70, 72, 73, 85, 87, 93, 98, 101, 111, 113, 115, 123, 140, 145, 157, 174, 180, 180, 195, 195, 200, 201, 242, 246, 261, 263, 274, 279, 283, 300, 311, 331, 351, 358, 364, 379, 390, 404, 415, 422, 455, 469, 481, 485, 521, 526, 569, 651, 654, 673, 682, 682, 692, 745, 749, 750, 751, 799, 872, 880, 884, 894], "ζ = 1/4*": [30, 36, 40, 45, 50, 51, 55, 55, 61, 69, 72, 75, 82, 82, 91, 95, 98, 102, 111, 112, 127, 133, 154, 154, 170, 170, 184, 193, 199, 207, 210, 222, 233, 247, 265, 268, 273, 273, 299, 301, 310, 330, 347, 348, 356, 371, 391, 398, 411, 412, 442, 451, 484, 486, 520, 524, 598, 643, 652, 663, 679, 687, 694, 713, 761, 765, 775, 795, 872, 878, 882, 889], "ζ = 1/2": [46, 46, 51, 51, 58, 58, 60, 60, 63, 63, 76, 76, 84, 84, 88, 88, 115, 115, 116, 116, 143, 143, 163, 163, 176, 176, 182, 182, 204, 204, 244, 244, 248, 248, 259, 259, 267, 267, 300, 300, 319, 319, 336, 336, 362, 362, 388, 388, 417, 417, 426, 426, 487, 487, 520, 520, 624, 624, 653, 653, 683, 683, 698, 698, 781, 781, 785, 785, 873, 873, 879, 879]}, "(0, 0, ζ)": {"ζ = 0": [0, 0, 0, 32, 35, 36, 36, 53, 60, 67, 72, 73, 76, 76, 93, 98, 100, 101, 113, 115, 123, 126, 140, 157, 158, 159, 180, 180, 195, 195, 200, 201, 234, 250, 261, 263, 271, 275, 279, 283, 300, 311, 352, 357, 378, 379, 390, 411, 422, 443, 469, 472, 481, 485, 521, 526, 567, 569, 651, 654, 682, 692, 744, 749, 750, 750, 751, 754, 880, 884, 890, 892], "ζ = 1/4*": [9, 12, 23, 27, 30, 38, 39, 54, 59, 61, 73, 73, 76, 76, 93, 95, 100, 101, 114, 116, 123, 126, 141, 152, 158, 161, 180, 180, 195, 197, 199, 200, 237, 248, 261, 263, 271, 274, 280, 282, 302, 310, 353, 356, 378, 379, 393, 406, 427, 441, 469, 471, 482, 484, 522, 525, 567, 569, 652, 654, 683, 691, 745, 749, 749, 750, 751, 754, 881, 883, 890, 892], "ζ = 1/2": [18, 18, 22, 22, 37, 37, 48, 48, 57, 57, 73, 73, 77, 77, 93, 93, 101, 101, 116, 116, 124, 124, 145, 145, 160, 160, 180, 180, 197, 197, 199, 199, 243, 243, 262, 262, 272, 272, 281, 281, 306, 306, 354, 354, 378, 378, 398, 398, 435, 435, 470, 470, 483, 483, 524, 524, 568, 568, 653, 653, 687, 687, 747, 747, 750, 750, 752, 752, 882, 882, 891, 891]}}, "density_of_states": {"bin_width_cm-1": 50, "percent_of_modes": [6, 16, 9, 9, 7, 8, 5, 6, 6, 3, 3, 1, 3, 5, 2, 4, 1, 6, 0]}, "mean_frequency_cm-1": 336, "mean_frequency_by_element_cm-1": {"Pb": 73, "W": 189, "O": 438}, "debye_temperature_of_the_mean_frequency_K": 644, "widest_gap_cm-1": 41, "branch_groups": [{"branches": 52, "range_cm-1": [0, 472], "kinetic_energy_percent": {"O": 56, "Pb": 23, "W": 21}}, {"branches": 2, "range_cm-1": [478, 494], "kinetic_energy_percent": {"O": 99}}, {"branches": 2, "range_cm-1": [519, 526], "kinetic_energy_percent": {"O": 100}}, {"branches": 12, "range_cm-1": [567, 832], "kinetic_energy_percent": {"O": 93}}, {"branches": 4, "range_cm-1": [870, 902], "kinetic_energy_percent": {"O": 96}}], "zero_point_energy_meV_per_atom": 62.5, "vibrational_free_energy_meV_per_atom": {"50 K": 62, "100 K": 58, "200 K": 44, "298 K": 21, "600 K": -84, "1000 K": -279}, "vibrational_entropy_J_per_K_mol_atoms": {"50 K": 3.9, "100 K": 9.4, "200 K": 18.5, "298 K": 25.6, "600 K": 40.6, "1000 K": 52.7}, "isochoric_heat_capacity_J_per_K_mol_atoms": {"50 K": 5.7, "100 K": 10.3, "200 K": 16.1, "298 K": 19.3, "600 K": 23.1, "1000 K": 24.2}, "isochoric_specific_heat_at_298_K_J_per_g_K": 0.255, "mean_on_site_force_constant_N_per_m": {"Pb": 89, "W": 756, "O": 235}, "rms_displacement_along_one_axis_at_298_K_Å": null, "rms_displacement_along_one_axis_at_0_K_Å": null, "rms_displacement_by_axis_at_298_K_Å": null}, "measured": ["The measured highest Raman-active phonon that isn't an LO mode is 870 cm⁻¹, by Raman scattering, on a natural sample (quoted by Yang et al., The Canadian Journal of Mineralogy and Petrology, 2023).", "A measured frequency includes anharmonicity, which a harmonic one leaves out, and a mode that the measurement doesn't see can lie higher.", "Measured on PbWO4 (I41/a): heat capacity 119.9 J/(mol K) (298 K).", "Measured on PbWO4 (I41/a): heat capacity 119.64 J/(mol K) (298 K).", "Measured on PbWO4 (tetragonal, I41/a): standard entropy 168 J/(mol K).", "Measured on PbWO4 (tetragonal, I41/a): standard entropy 167.8 J/(mol K) (298 K).", "Measured on PbWO4 (I41/a): standard entropy 168 J/(mol K) (298 K)."], "structure": {"cell": {"a": 5.628, "b": 4.973, "c": 13.663, "beta": 107.93}, "sites": [["Pb", "4e", 0.1742, 0.1951, 0.1507], ["W", "4e", 0.3835, 0.2486, 0.4229], ["O", "4e", 0.0889, 0.1135, 0.353], ["O", "4e", 0.2722, 0.5416, 0.4829], ["O", "4e", 0.396, 0.0566, 0.5621], ["O", "4e", 0.4556, 0.1083, 0.814]], "relaxed_in": "r²SCAN", "starting_structure": "a measured one from the Crystallography Open Database"}, "ground_state": {"method": "r²SCAN", "program": "dft", "energy_above_hull_meV_per_atom": 0, "magnetic_order": "none"}, "notes_on_the_results": {"notes": ["No mode is imaginary at the wavevectors that were calculated. Between them the interpolation dips to 14i cm⁻¹ in a few modes, which is probably its own error. Calculated directly at q = (1/6, 0, −1/3), where it gave 13i, the lowest mode is 19 cm⁻¹.", "The zone's boundary is listed only where a wave doubles the cell. The softest mode there has 47% of its kinetic energy on Pb, 39% on W and 14% on O, and moves the atoms mostly along a.", "The displacements are unsettled and may be far off, and the sums at 50 to 200 K are less sure than the rest, since they rest on the longest waves, which the interpolation makes too soft."]}, "run_times": {"this_property": ["r²SCAN single point, 181 runs: from 8 s (24 atoms, 64 k-points) to 4.0 min (144 atoms, 10 k-points) on 16 vCPUs (AMD EPYC), summing to 1.8 h.", "r²SCAN single point (24 atoms, 60 k-points): 29 s on 4 vCPUs (AMD EPYC).", "r²SCAN DFPT permittivity and Born charges with their ground state (24 atoms, 24 k-points, further k-points of its own for the field's response): 55 s on 4 vCPUs (Intel Xeon 6975P-C).", "phonopy, phonon spectrum and thermal properties from given force constants (24 atoms): 9 s on 4 vCPUs (AMD EPYC).", "phonopy, phonon density of states from given force constants (24 atoms): 4 s on 4 vCPUs (AMD EPYC).", "phonopy, phonon dispersion from given force constants (24 atoms): 2 s on 4 vCPUs (AMD EPYC).", "Together these used 29 vCPU-hours."]}}